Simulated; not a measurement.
{"material": "amorphous Ta₇₂Si₂₁Ti₇ oxide", "nominal_atomic_percent": {"O": 70.24, "Si": 6.25, "Ta": 21.43, "Ti": 2.08}, "how_its_cells_were_made": "The learned potential PET-MAD-S 1.6 cooled 6 melts of about 101 atoms (starting temperature 4200 to 4500 K) at 91 to 99 K/ps, with its pressure corrected to DFT's, to 45% of their starting temperature, and then to 300 K in a few ps. VASP, in r²SCAN+rVV10 without spin, then relaxed each glass's atoms and volume at 0 K. Springs kept the hot anions from pairing. So fast a quench leaves more disorder than a real glass has, and the composition may really crystallise or unmix.", "cell": "Number 1 of 6. One cell's values scatter about the glass's.", "atoms_in_the_cell": {"O": 71, "Si": 6, "Ta": 22, "Ti": 2}, "structure": {"method": "A learned potential's quench, last relaxed in r²SCAN+rVV10 by our DFT code.", "cubic_cell_side_angstrom": 11.265, "positions_angstrom": {"O": [[9.75, 0.13, 8.01], [10.29, 7.66, 10.57], [8.04, 3.63, 1.87], [3.51, 6.73, 9.09], [3.62, 10.64, 2.73], [7.74, 8.03, 0.75], [8.72, 3.67, 4.33], [4.85, 5.57, 7.09], [8.38, 9.57, 4.31], [7.63, 1.84, 8.32], [0.3, 7.04, 4.19], [2.53, 8.85, 0.95], [5.03, 7.21, 2.99], [3.35, 9.49, 7.11], [4.47, 10.47, 11.22], [10.2, 5.11, 5.92], [0.11, 3.18, 4.69], [10.66, 2.91, 1.08], [3.85, 3.78, 1.39], [2.99, 8.32, 4.24], [5.85, 4.36, 3.05], [7.15, 1.24, 2.76], [7.1, 10.84, 6.86], [3.47, 6.32, 0.79], [5.44, 2.48, 10.54], [10.31, 0.77, 10.96], [10.29, 5.51, 1.56], [6.96, 10.17, 10.95], [6.04, 9.54, 2.16], [4.54, 0.64, 6.61], [5.83, 8.17, 6.78], [1.52, 0.14, 8.47], [0.09, 2.42, 9.01], [2.39, 9.2, 9.86], [2.28, 6.17, 6.36], [5.25, 8.1, 10.78], [1.19, 4.96, 8.68], [8.53, 10.4, 1.83], [8.25, 3.36, 10.39], [10.68, 4.73, 10.28], [8.48, 5.9, 11.23], [3.69, 4.15, 9.47], [1.66, 3.4, 10.85], [9.71, 6.29, 8.18], [6.51, 5.18, 9.3], [5.56, 3.07, 7.73], [7.79, 1.29, 5.01], [11.21, 9.9, 9.81], [2.96, 5.51, 3.49], [0.45, 9.77, 6.64], [10.13, 0.85, 2.9], [5.84, 5.65, 0.7], [8.97, 7.33, 3.02], [9.56, 7.7, 5.95], [11.08, 9.68, 4.07], [1.34, 7.06, 10.75], [7.05, 7.57, 9.05], [1.49, 1.62, 2.36], [5.38, 10.01, 8.8], [0.86, 7.73, 8.22], [10.95, 8.47, 1.55], [3.01, 1.25, 0.16], [3.04, 3.51, 6.98], [5.31, 9.8, 4.9], [9.85, 0.14, 5.45], [3.21, 2.42, 4.65], [1.19, 0.45, 5.07], [5.83, 2.91, 5.05], [0.99, 10.8, 0.83], [9.52, 2.63, 6.58], [7.73, 5.9, 6.54]], "Si": [[9.33, 6.26, 6.62], [7.32, 9.61, 1.17], [0.61, 3.78, 9.72], [9.94, 3.61, 5.39], [0.01, 10.61, 5.36], [5.55, 9.68, 10.33]], "Ta": [[6.64, 3.17, 9.32], [4.56, 5.48, 2.25], [6.78, 6.64, 10.75], [4.63, 9.07, 3.39], [1.51, 2.03, 4.19], [8.46, 0.99, 6.85], [1.79, 9.52, 8.05], [11.21, 6.54, 9.3], [2.07, 6.74, 4.59], [9.23, 4.1, 0.58], [11.11, 1.14, 1.37], [8.54, 11.26, 3.67], [4.51, 2.47, 6.28], [5.36, 10.1, 6.88], [2.98, 10.79, 1.0], [7.13, 2.94, 3.58], [11.06, 0.52, 9.21], [0.7, 8.87, 11.23], [9.56, 7.17, 1.24], [3.14, 5.2, 7.92], [3.55, 3.03, 11.04], [6.34, 6.6, 7.58]], "Ti": [[3.25, 7.46, 10.76], [9.95, 8.22, 4.26]]}}, "density": {"method": "The volume that VASP's r²SCAN+rVV10 gave after the learned potential's quench.", "known_error": "It was 4% from the measured density (root mean square) in 45 oxide glasses and dense films.", "g_per_cm3": 6.25}, "thermal_conductivity": {"method": "Calculated by the harmonic theory of Allen and Feldman, in r²SCAN+rVV10 without spin, by our plane-wave PAW DFT code. That relaxed the cell's atoms again at its volume, to 0.003 eV/Å, and found its force constants by perturbation theory, at 500 eV and Γ. They were interpolated to 4×4×4 wavevectors, with the long-ranged forces of the Born charges. A mode's diffusivity sums its couplings to the others by the heat flux, and we gave that sum's delta function a Gaussian's standard deviation of 1.1 meV, which is four spacings of the lower half of the modes. The modes have Bose–Einstein statistics, and the structure is frozen at every temperature. Anharmonicity, the long free paths of sound waves, any electrons' heat and a film's interfaces are left out.", "known_error": "It usually reads low, and it failed its check on films. For about 55 bulk oxide glasses at room temperature, it gave a median 0.8 of the measured value, and 0.65 to 1.1 for eight in ten. About a quarter of those were measured as diffusivities, which we multiplied by our own heat capacities. For 19 oxide and nitride films the median was 0.8 too, but that range was 0.5 to 1.6, and it predicted the changes between one laboratory's films no better than assuming none. In–Zn and In–Ga–Zn oxides read 0.45 to 0.75, and no oxide of Hf or Zr could be checked. Other temperatures are nearly unchecked, and the cold values can be much lower still, as Si₃N₄'s was at 100 K.", "at_300_k_w_per_m_k": 0.656, "along_x_y_and_z_at_300_k_w_per_m_k": [0.609, 0.7, 0.659], "by_temperature_w_per_m_k": {"100 K": 0.359, "150 K": 0.474, "200 K": 0.554, "250 K": 0.612, "300 K": 0.656, "400 K": 0.715, "500 K": 0.751, "600 K": 0.774}}, "dielectric_response": {"method": "Perturbation theory in r²SCAN+rVV10 by our DFT code, on a shifted 2×2×2 mesh, with the ions' part from the harmonic modes at Γ. One soft mode can dominate that part in a cell.", "known_error": "These weren't themselves checked against measurements. In 356 oxide cells both constants were a median 2% above those of a method in VASP, whose static constant erred by about 25% against measured oxides. That one was 1.6 to 1.8 times too high for five of nine films with much La or Zr, and only 0.4 to 0.6 of the four highest measured constants, those of Nb₂O₅, SrTa₂O₆, LaLuO₃ and a bismuth borate.", "electronic_dielectric_constant": 3.86, "static_dielectric_constant": 15.2, "mean_born_charges_e": {"O": -2.35, "Si": 3.89, "Ta": 6.07, "Ti": 4.95}}, "run_times": ["r²SCAN+rVV10 relaxation, perturbation theory with a field and Allen–Feldman sums in our DFT code (101 atoms): 581 s on 16 vCPUs (AMD EPYC)."]}